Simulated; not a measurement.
{"formula": "Sr6NiIr", "space_group": "C2/m", "property": "plasma frequency and Fermi velocity", "method": {"name": "r²SCAN+rVV10", "program": "The DFT code and BoltzTraP2 26.3.1", "known_error": "In our tests on 28 metals, its plasma frequencies missed the measured ones by 13% in the median and were mostly too high, most of all in the magnets Fe and FeSn, at 1.7 and 2.6 times the measured."}, "notes": ["BoltzTraP2 interpolated the bands from 193 irreducible k-points. The sums over the Fermi surface are at 300 K, without spin–orbit coupling. The plasma frequency is Drude's, unscreened. All electrons are taken to have one mean free path λ, which isn't calculated. Correlations that make electrons heavier are left out.", "These are the figures of the magnetic order that is given, and can change much with that order."], "caution": "The crystal's structure or ground state is in some doubt; see the notes after the results.", "structure": {"cell": {"a": 7.331, "b": 12.716, "c": 7.327, "beta": 107.37}, "sites": [["Sr", "4i", 0.2513, 0, 0.7471], ["Sr", "8j", 0.2461, 0.3438, 0.7482], ["Ni", "2a", 0, 0, 0], ["Ir", "2d", 0, 0.5, 0.5]], "relaxed_in": "r²SCAN+rVV10", "starting_structure": "a calculated one from the Alexandria database"}, "values": {"plasma_frequency_eV": 2.03, "rms_fermi_velocity_1e5_m_per_s": 3.51, "resistivity_times_mean_free_path_1e-16_ohm_m2": 44.2, "lowest_plasma_frequency_eV": 1.8, "highest_plasma_frequency_eV": 2.31, "resistivity_times_mean_free_path_along_best_axis_1e-16_ohm_m2": 33.7, "resistivity_times_mean_free_path_along_worst_axis_1e-16_ohm_m2": 58.5, "spin_polarisation_of_current_percent": 1}, "ground_state": {"method": "r²SCAN+rVV10", "program": "dft", "energy_above_hull_meV_per_atom": 89, "magnetic_order": "ferromagnetic", "kind_of_order_is_decided_in_this_method": false}, "notes_on_the_results": {"notes": ["The plasma frequency is 2.31 eV at 5° from [101], 1.92 along b and 1.80 at 5° from [10−1], with a root mean square of 2.03.", "The resistivity times λ is 33.7 × 10⁻¹⁶ Ω m² at 4° from [101], 47.6 along b and 58.5 at 4° from [10−1], with a harmonic mean of 44.2.", "The mean plasma frequency is 1.44 eV for the majority spin and 1.42 eV for the minority spin, which add in squares. In these sums the two spins have 0.25 and 0.26 states per eV and atom, with root-mean-square velocities of 3.57 and 3.46 × 10⁵ m/s. With one relaxation time, the current's spin polarisation is 1%, in favour of the majority spin.", "The remaining notes are on the crystal's structure and ground state.", "The magnetic order is undecided, since no order with opposed spins was tried. DFT often gives a metal weak moments that the real one lacks, so this one's may not be real."]}, "run_times": {"this_property": ["r²SCAN+rVV10 single point with band energies, 3 runs (8 atoms, 288 k-points, spin-polarised): from 44 s (bands at 88 k-points) to 61 s (bands at 320 k-points) on 16 vCPUs (AMD EPYC), summing to 2.6 min.", "BoltzTraP2, band interpolation and Boltzmann transport, 2 runs (8 atoms, 10 bands): 3 s (88 irreducible k-points) and 3 s (193 irreducible k-points) on 4 vCPUs (Intel Xeon).", "Together these used 43 vCPU-minutes."]}}